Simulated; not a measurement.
{"series": "Core levels after a step on hydroxylated α-Al₂O₃(0001), with 15.3 bridging OH per nm²: first MEt₃ binds at O–H and loses Et as C₂H₆; and in this step the grafted group loses Et as C₂H₆ to another O–H", "what_changes": "the central atom M", "about": "These values are gathered from the members' own records, and the series may have further members that aren't given here. A pair of members is compared in the methods that have both. The methods disagree on it if two put it in opposite orders, each by more than any stated margin, and it's otherwise too close to tell if one is within that margin. Signs are counted likewise. A percentage is null where the mean size is within the margin. Agreement between methods doesn't show that they're right.", "quantities": [{"quantity": "C 1s binding energy from the clean face's vacuum level, in eV", "methods_and_checks": ["Plane-wave PAW DFT in VASP 6.6.1, as the difference of total energies with and without a core hole, corrected on a surface for the hole's periodic images. Each functional takes the same structure, which r²SCAN+rVV10 in our DFT code relaxed, mostly from a learned potential's proposal. Each element's binding energies are tied to one measured line, so the functionals' agreement on their size shows little, and it's their changes between members that test them. The runs have a frozen core, and on our test molecules r²SCAN's 2p shifts of Al, Si, P and S were on average 6 to 7% larger than all-electron PySCF's, by up to 0.6 eV, and some metals' were off by as large a share or more. A small shift whose initial- and final-state parts nearly cancel can be off by a larger one. A member with unlike atoms of an element gives the sort that its note names. Unless the quantity names an element, that atom can be of another element from one member to the next, as the one that binds comes first. Outside metals each face has its own zero, its vacuum level, so a change of binding energy between faces includes that of their potentials, and spectra wouldn't show it as it stands. Members can differ in their site and coverage, and their own records have the known errors."], "members": [{"member": "Al", "note": "1s of C in C2H5Al, bonded to 2 H, C and Al; its sort is unchecked against measurements", "r²SCAN": 287.8, "HSE06": 287.85, "PBEsol": 287.93}, {"member": "Ga", "note": "1s of C in C2H5Ga, bonded to 2 H, C and Ga; its sort is unchecked against measurements", "r²SCAN": 288.38, "HSE06": 288.41, "PBEsol": 288.49}], "agreement": {"margin": 0.1, "all methods": {"on_each_member's_sign": {"agree": 2, "disagree": 0}, "on_each_pair's_order": {"agree": 1, "disagree": 0}}, "HSE06 against r²SCAN": {"on_each_member's_sign": {"agree": 2, "disagree": 0}, "on_each_pair's_order": {"agree": 1, "disagree": 0}, "mean_difference": 0.04, "mean_absolute_difference_as_percent_of_the_mean_size": 0.0, "mean_absolute_difference_in_changes_between_members_as_percent_of_their_mean_size": 3.4}, "PBEsol against r²SCAN": {"on_each_member's_sign": {"agree": 2, "disagree": 0}, "on_each_pair's_order": {"agree": 1, "disagree": 0}, "mean_difference": 0.12, "mean_absolute_difference_as_percent_of_the_mean_size": 0.0, "mean_absolute_difference_in_changes_between_members_as_percent_of_their_mean_size": 3.4}}}, {"quantity": "shift from the substrate's own line, of a surface atom that the species has changed, in eV", "methods_and_checks": ["Plane-wave PAW DFT in VASP 6.6.1, as the difference of total energies with and without a core hole, corrected on a surface for the hole's periodic images. Each functional takes the same structure, which r²SCAN+rVV10 in our DFT code relaxed, mostly from a learned potential's proposal. Each element's binding energies are tied to one measured line, so the functionals' agreement on their size shows little, and it's their changes between members that test them. The runs have a frozen core, and on our test molecules r²SCAN's 2p shifts of Al, Si, P and S were on average 6 to 7% larger than all-electron PySCF's, by up to 0.6 eV, and some metals' were off by as large a share or more. A small shift whose initial- and final-state parts nearly cancel can be off by a larger one. A member with unlike atoms of an element gives the sort that its note names. Unless the quantity names an element, that atom can be of another element from one member to the next, as the one that binds comes first. Outside metals each face has its own zero, its vacuum level, so a change of binding energy between faces includes that of their potentials, and spectra wouldn't show it as it stands. Members can differ in their site and coverage, and their own records have the known errors."], "members": [{"member": "Al", "note": "1s of surface O bonded to 2 Al, and to Al of the species; its sort is unchecked against measurements", "r²SCAN": -0.17, "HSE06": -0.17, "PBEsol": -0.18}, {"member": "Ga", "note": "1s of surface O bonded to 2 Al, and to Ga of the species; its sort is unchecked against measurements", "r²SCAN": -0.42, "HSE06": -0.39, "PBEsol": -0.38}], "agreement": {"margin": 0.1, "all methods": {"on_each_member's_sign": {"agree": 2, "disagree": 0}, "on_each_pair's_order": {"agree": 1, "disagree": 0}}, "HSE06 against r²SCAN": {"on_each_member's_sign": {"agree": 2, "disagree": 0}, "on_each_pair's_order": {"agree": 1, "disagree": 0}, "mean_difference": 0.015, "mean_absolute_difference_as_percent_of_the_mean_size": 5.1, "mean_absolute_difference_in_changes_between_members_as_percent_of_their_mean_size": 12.0}, "PBEsol against r²SCAN": {"on_each_member's_sign": {"agree": 2, "disagree": 0}, "on_each_pair's_order": {"agree": 1, "disagree": 0}, "mean_difference": 0.015, "mean_absolute_difference_as_percent_of_the_mean_size": 8.5, "mean_absolute_difference_in_changes_between_members_as_percent_of_their_mean_size": 20.0}}}]}